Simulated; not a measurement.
{"formula": "Cs3NaAg2F9", "space_group": "P-3m1", "property": "magnetic ground state among collinear orders", "method": {"name": "r²SCAN", "program": "dft", "known_error": "On insulators without a U in our tests, it told rightly whether a magnet has a net moment or is an antiferromagnet in 124 of 135, missed measured ordered moments by 0.4 μB on average, and gave an order to 9 of 22 that really have none. Its competing phases and elements may have used any of our builds. Put on one zero, their energies agreed within 0.13 meV per atom in nine of ten, but about one magnetic run in fifty ended in another state."}, "notes": ["The moments are spins alone, and a site's is that within a sphere whose radius is about 0.4 of its atom's shortest bond.", "A label such as F1 counts that element's sites, in the structure's order."], "caution": "Some of these results are doubtful; see the notes after them.", "structure": {"cell": {"a": 6.242, "c": 7.651}, "sites": [["Cs", "1a", 0, 0, 0], ["Cs", "2d", "1/3", "2/3", 0.3447], ["Na", "1b", 0, 0, 0.5], ["Ag", "2d", "1/3", "2/3", 0.8397], ["F", "3e", 0.5, 0, 0], ["F", "6i", 0.1725, 0.8275, 0.6806]], "relaxed_in": "r²SCAN", "starting_structure": "a calculated one from the Alexandria database"}, "values": {"magnetic_order": "antiferromagnetic", "kind_of_order_is_decided_in_this_method": true, "net_moment_μB_per_formula_unit": 0.0, "site_moments_μB": {"Ag": [0.61, -0.61], "F1": [0.16, -0.16, 0.0], "F2": [0.14, -0.14, 0.07, -0.07]}, "list_of_orders": [{"order": "the ground state's order (spins opposed in 2/3 of the Ag–Ag pairs at 4.33 Å and 1/3 at 6.34 Å)", "energy_meV_per_magnetic_atom": -47}, {"order": "spins opposed in 2/3 of the Ag–Ag pairs at 4.33 Å and 2/3 at 6.34 Å", "energy_meV_per_magnetic_atom": -47}, {"order": "spins opposed in all of the Ag–Ag pairs at 4.33 Å and none at 6.34 Å (0.4 μB on Ag)", "energy_meV_per_magnetic_atom": -12.8}, {"order": "spins opposed in all of the Ag–Ag pairs at 4.33 Å and all at 6.34 Å (0.4 μB on Ag)", "energy_meV_per_magnetic_atom": -12.8}, {"order": "no moments", "energy_meV_per_magnetic_atom": 0}]}, "ground_state": {"method": "r²SCAN", "program": "dft", "energy_above_hull_meV_per_atom": 16}, "notes_on_the_results": {"notes": ["By their coarse meshes of k-points, the list's energies can be several meV off.", "Spins are opposed in 2/3 of the Ag–Ag pairs at 4.36 Å and in 2/3 at 6.24 Å. The spins form (101) layers 1.5 to 2.9 Å apart, two up and two down. The pairs that F bridges at over 140° are Ag–F–Ag at 4.36 Å (180°), 2/3 opposed.", "This is the lowest state found from 11 collinear starts. The list's distances and energies, per Ag, are from rougher runs with fewer k-points, on the structure relaxed from parallel spins. With the two compared states relaxed and with the full k-points, this state lies 79 meV per Ag below the state without moments. The list leaves out further states, from −4.6 up. In the list, the states at −12.8 and 0 are metals.", "In its magnetic order, a distortion strains the crystal by up to 1.6% and shifts atoms by up to 0.06 Å, which is averaged out in the structure that is given. Before that averaging, Ag has 6 F at 2.08 to 2.23 Å.", "Without a U, the gap in r²SCAN of a compound with moments on an open d shell can be several times too narrow."]}}